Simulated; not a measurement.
{"material": "amorphous SiO₂/largely crystalline HfO₂ with an oxide layer of 50% Ca and 50% Mg", "family": "dipole layers between amorphous silica and largely crystalline hafnia", "design": {"dopant": "Mg", "codopant": "Ca", "share": 50}, "added_cations_1e14_per_cm2": {"Ca": 3.63, "Mg": 3.63}, "method": "Learned potentials made this structure. NEP89 quenched the two films, and PET-MAD relaxed them, and then, with every mass set to 25 u, melted the middle of the stack at 5000 K, held it at 3200 K for 4.5 ps, cooled it to 1400 K in 9 ps and then to 100 K, and relaxed it. r²SCAN at 500 eV (PAW, Γ point, dipole correction) then relaxed it for up to 12 steps, towards 0.12 eV/Å. Atoms tagged 0 stayed where the potentials put them, and those tagged 2 moved as one body. The undoped stacks' and crystalline oxides' values were calculated beforehand in the DFT code, with the same PAW files. A threshold shift is the vacuum step of a blank, which is the same stack with a layer of HfO₂, less this stack's.", "check_against_measurements": "This method missed its check: for six elements, differences between mean shifts were 0.32 V off, where 0.25 was allowed and predicting no change gives 0.44. That supports a large change's direction, and not its size. The other quantities are unchecked. No measured shift was compared for Ca.", "limits": "There is no silicon channel, gate metal or fixed charge, and the layer was put at the interface by hand. The potentials have no explicit long-range electrostatics. PET-MAD's energies favour large dipoles more than r²SCAN's do, so it probably exaggerates differences between layers. The slab's free faces can set its gap. The melt's height is fixed by an assumed volume for each oxide, which the added thickness mostly repeats.", "note": "This is one small glass. Its step scatters from glass to glass by 0.6 to 1.2 V, depending on the layer, so only the mean of many is a prediction. A state's shares are as the DFT code divides it among the atoms, and another division would give other shares.", "zero_of_the_shifts": "The blank only adds HfO₂ to HfO₂, which should shift nothing, yet its vacuum step lies 0.26 ± 0.05 V from that of the stack with no layer, for an unknown cause. So the zero of these shifts is unsure by about that much, and those from the blank were mostly more negative than the measured ones.", "threshold_shift_of_all_cells_V": {"mean": -0.598, "standard_error": 0.076, "cells": 128, "mean_from_the_stack_with_no_layer": -0.333}, "r2SCAN": {"vacuum_step_hafnia_less_silica_eV": -1.491, "slab_gap_eV": 4.392, "highest_filled_state_shares": {"O": 0.95, "Si": 0.02, "Hf": 0.02, "Mg": 0.01, "Ca": 0.0}, "lowest_empty_state_shares": {"O": 0.4, "Si": 0.0, "Hf": 0.6, "Mg": 0.0, "Ca": 0.0}, "threshold_shift_V": 0.068, "largest_force_left_eV_per_angstrom": 0.031, "dopants": {"Ca": {"effective_coordination_number": 4.68, "oxygen_bond_angstrom": 2.298, "share_of_its_oxygens_on_Si": 0.93, "share_of_its_oxygens_on_Hf": 0.2}, "Mg": {"effective_coordination_number": 4.09, "oxygen_bond_angstrom": 2.009, "share_of_its_oxygens_on_Si": 0.8, "share_of_its_oxygens_on_Hf": 0.33}}, "Si_O_Si_bridges": 38, "oxygens_on_one_Si": 20, "O_O_bonds": 0}, "structure_from_the_learned_potentials": {"cell_angstrom": [10.5, 10.5, 28.0], "elements": "O O Si O O O O O O Si Si O Si Si Si O O O Si O O O Si O O O Si Si O O Si O O O Si O Si O O Si O O O O O Si O Si O Si Si O O Si Si Si O O O O O Si O O O O Si Si O O O O Hf Hf O Hf O O Hf O Hf O O Hf Hf O Hf O Hf O O O O O O Hf O O O O O Hf O Hf O O Hf Hf O O Hf O O O O O O O O O Hf O O O O Hf O O Hf Hf Hf O O Hf O Hf Hf O O O O O Hf O Mg O Mg O Ca O Ca O O O Ca Mg O Ca Mg O", "tags": "1000010001111101010001000001111010010001110111011001110010010001001010101112121211112221212222111111221111212121222121221211221211112222222211221111111111111111", "positions_angstrom": [[5.374, 4.541, 9.977], [2.27, 1.735, 8.228], [4.449, 5.534, 6.031], [8.019, 7.15, 5.038], [8.524, 3.012, 6.263], [9.626, 4.244, 10.972], [5.318, 6.712, 5.29], [0.569, 9.319, 8.478], [6.514, 10.289, 7.528], [2.077, 1.508, 9.844], [0.949, 8.82, 15.372], [5.856, 8.53, 9.572], [10.137, 1.121, 14.321], [4.413, 2.596, 11.942], [6.81, 8.898, 8.346], [5.986, 2.359, 11.765], [5.598, 1.404, 5.665], [8.334, 9.062, 8.963], [6.651, 0.181, 5.93], [6.735, 7.722, 7.236], [9.37, 0.597, 7.682], [4.065, 9.279, 11.193], [8.494, 4.187, 7.375], [1.124, 5.967, 8.154], [9.398, 8.479, 6.729], [2.342, 7.92, 7.007], [1.857, 1.486, 6.64], [9.692, 2.96, 9.936], [6.682, 9.81, 11.809], [0.403, 5.334, 12.933], [4.591, 2.237, 14.861], [7.057, 4.287, 8.076], [2.252, 7.754, 10.045], [2.818, 5.676, 5.937], [5.484, 4.293, 8.42], [1.837, 0.039, 10.557], [4.62, 2.615, 6.163], [8.17, 0.663, 5.494], [8.886, 5.684, 6.959], [5.664, 8.78, 11.206], [0.095, 7.415, 15.321], [5.666, 7.346, 11.975], [1.88, 10.378, 6.409], [1.298, 5.861, 17.291], [8.724, 0.738, 13.63], [1.289, 6.383, 9.77], [4.791, 5.529, 7.626], [9.804, 5.694, 11.805], [8.313, 6.011, 12.338], [1.972, 9.331, 7.642], [1.638, 6.504, 6.687], [8.473, 2.095, 10.484], [0.94, 1.526, 13.467], [4.65, 5.372, 15.493], [9.27, 1.555, 6.359], [6.573, 7.714, 5.616], [2.198, 9.199, 14.494], [0.367, 1.914, 6.082], [4.869, 4.063, 5.431], [4.084, 1.689, 13.343], [4.868, 2.918, 7.765], [9.285, 6.987, 6.077], [3.149, 9.836, 8.634], [6.04, 6.084, 15.076], [9.59, 3.572, 8.403], [6.321, 9.27, 5.144], [2.836, 9.294, 10.17], [9.541, 9.507, 7.985], [0.702, 2.35, 10.197], [3.066, 2.214, 5.843], [2.067, 5.186, 10.459], [0.346, 6.641, 5.685], [4.715, 4.418, 18.902], [8.373, 4.614, 18.789], [10.187, 8.494, 18.996], [3.096, 0.735, 21.425], [6.667, 0.471, 19.236], [8.346, 9.826, 20.946], [3.089, 1.77, 17.717], [6.594, 7.421, 22.959], [10.163, 1.862, 17.51], [9.926, 2.163, 15.551], [3.084, 8.46, 18.917], [4.948, 9.431, 18.78], [10.095, 5.982, 21.436], [3.092, 4.608, 22.91], [8.349, 3.318, 22.532], [4.648, 5.432, 17.156], [4.847, 8.569, 22.53], [6.755, 8.427, 18.654], [1.347, 7.098, 21.144], [4.844, 1.853, 21.139], [4.846, 7.1, 21.141], [3.093, 9.859, 22.893], [4.793, 0.302, 17.414], [8.399, 9.681, 18.755], [3.129, 5.813, 19.194], [10.04, 0.538, 19.246], [8.651, 8.513, 16.999], [7.172, 8.371, 14.949], [10.094, 7.42, 22.959], [3.096, 5.982, 21.436], [4.874, 8.02, 17.113], [1.324, 4.407, 18.789], [3.053, 0.483, 19.333], [4.524, 3.857, 14.966], [6.595, 5.985, 21.433], [6.523, 1.532, 17.321], [10.099, 2.168, 22.952], [1.439, 8.506, 16.994], [8.346, 8.572, 22.531], [5.003, 2.812, 17.786], [8.351, 4.577, 20.953], [1.35, 1.852, 21.134], [1.341, 9.824, 20.946], [6.537, 5.35, 19.305], [6.598, 9.864, 22.902], [3.004, 3.262, 19.187], [4.851, 9.825, 20.947], [10.1, 4.61, 22.91], [1.391, 9.689, 18.836], [3.096, 2.165, 22.959], [10.099, 5.825, 19.242], [8.331, 0.489, 17.106], [4.841, 4.574, 20.953], [4.845, 3.318, 22.534], [8.37, 5.983, 17.232], [6.596, 4.611, 22.904], [3.137, 7.025, 17.437], [6.841, 7.428, 16.645], [10.101, 7.133, 17.505], [7.8, 3.026, 17.78], [8.344, 7.101, 21.142], [10.098, 0.733, 21.426], [6.596, 2.171, 22.955], [1.346, 8.568, 22.53], [6.596, 0.735, 21.427], [3.098, 7.418, 22.962], [10.095, 9.862, 22.901], [8.347, 1.852, 21.139], [1.446, 3.089, 17.24], [10.075, 3.338, 18.904], [1.348, 3.317, 22.532], [1.346, 4.573, 20.951], [8.38, 9.838, 15.3], [3.298, 2.114, 10.763], [6.952, 7.087, 13.437], [3.265, 6.215, 15.321], [1.172, 5.444, 14.99], [3.315, 1.621, 15.651], [7.216, 4.118, 11.157], [3.858, 4.054, 12.326], [1.324, 0.613, 17.424], [10.385, 6.664, 10.583], [4.061, 5.925, 11.122], [2.532, 0.55, 14.092], [6.028, 1.709, 15.348], [1.58, 3.613, 12.015], [7.552, 0.982, 11.947], [10.371, 10.087, 15.164]]}, "structure_after_r2SCAN": {"cell_angstrom": [10.5, 10.5, 28.0], "elements": "O O Si O O O O O O Si Si O Si Si Si O O O Si O O O Si O O O Si Si O O Si O O O Si O Si O O Si O O O O O Si O Si O Si Si O O Si Si Si O O O O O Si O O O O Si Si O O O O Hf Hf O Hf O O Hf O Hf O O Hf Hf O Hf O Hf O O O O O O Hf O O O O O Hf O Hf O O Hf Hf O O Hf O O O O O O O O O Hf O O O O Hf O O Hf Hf Hf O O Hf O Hf Hf O O O O O Hf O Mg O Mg O Ca O Ca O O O Ca Mg O Ca Mg O", "tags": "1000010001111101010001000001111010010001110111011001110010010001001010101112121211112221212222111111221111212121222121221211221211112222222211221111111111111111", "positions_angstrom": [[5.365, 4.566, 9.966], [2.27, 1.735, 8.228], [4.449, 5.534, 6.031], [8.019, 7.15, 5.038], [8.524, 3.012, 6.263], [9.601, 4.338, 10.94], [5.318, 6.712, 5.29], [0.569, 9.319, 8.478], [6.514, 10.289, 7.528], [2.042, 1.574, 9.832], [0.816, 9.137, 15.145], [5.81, 8.547, 9.536], [10.031, 1.421, 14.141], [4.394, 2.748, 11.794], [6.81, 8.898, 8.346], [5.956, 2.452, 11.659], [5.598, 1.404, 5.665], [8.332, 9.057, 8.963], [6.651, 0.181, 5.93], [6.735, 7.722, 7.236], [9.37, 0.597, 7.682], [4.037, 9.378, 11.176], [8.494, 4.187, 7.375], [1.124, 5.967, 8.154], [9.398, 8.479, 6.729], [2.342, 7.92, 7.007], [1.857, 1.486, 6.64], [9.679, 3.027, 9.941], [6.658, 9.879, 11.726], [0.357, 5.488, 12.85], [4.45, 2.574, 14.681], [7.057, 4.287, 8.076], [2.23, 7.813, 10.043], [2.818, 5.676, 5.937], [5.484, 4.293, 8.42], [1.811, 0.11, 10.549], [4.62, 2.615, 6.163], [8.17, 0.663, 5.494], [8.886, 5.684, 6.959], [5.618, 8.855, 11.156], [-0.049, 7.743, 15.122], [5.604, 7.423, 11.91], [1.88, 10.378, 6.409], [1.161, 6.287, 17.105], [8.614, 1.014, 13.475], [1.258, 6.454, 9.743], [4.791, 5.529, 7.626], [9.758, 5.816, 11.724], [8.27, 6.148, 12.247], [1.972, 9.331, 7.642], [1.638, 6.504, 6.687], [8.447, 2.178, 10.46], [0.846, 1.788, 13.288], [4.487, 5.723, 15.29], [9.27, 1.555, 6.359], [6.573, 7.714, 5.616], [2.061, 9.47, 14.247], [0.367, 1.914, 6.082], [4.869, 4.063, 5.431], [4.005, 1.904, 13.207], [4.868, 2.918, 7.765], [9.285, 6.987, 6.077], [3.149, 9.836, 8.634], [5.92, 6.379, 14.934], [9.59, 3.572, 8.403], [6.321, 9.27, 5.144], [2.801, 9.358, 10.169], [9.541, 9.507, 7.985], [0.688, 2.427, 10.196], [3.066, 2.214, 5.843], [2.029, 5.272, 10.449], [0.346, 6.641, 5.685], [4.559, 4.824, 18.684], [8.226, 5.011, 18.559], [10.047, 8.911, 18.768], [2.938, 1.145, 21.19], [6.522, 0.883, 19.011], [8.188, 10.237, 20.711], [2.932, 2.186, 17.505], [6.436, 7.832, 22.724], [9.98, 2.287, 17.288], [9.814, 2.527, 15.311], [2.929, 8.873, 18.686], [4.794, 9.832, 18.553], [9.937, 6.393, 21.201], [2.934, 5.019, 22.675], [8.191, 3.728, 22.297], [4.444, 5.812, 16.946], [4.689, 8.98, 22.295], [6.604, 8.833, 18.441], [1.189, 7.509, 20.909], [4.686, 2.264, 20.904], [4.688, 7.511, 20.906], [2.936, 10.269, 22.658], [4.651, 0.7, 17.194], [8.252, 10.083, 18.531], [2.983, 6.23, 18.986], [9.871, 0.958, 19.011], [8.49, 8.895, 16.797], [7.058, 8.668, 14.75], [9.936, 7.831, 22.724], [2.938, 6.392, 21.201], [4.731, 8.406, 16.9], [1.175, 4.825, 18.566], [2.906, 0.891, 19.101], [4.352, 4.196, 14.792], [6.437, 6.395, 21.198], [6.393, 1.933, 17.118], [9.942, 2.578, 22.718], [1.301, 8.908, 16.766], [8.188, 8.983, 22.296], [4.888, 3.208, 17.607], [8.193, 4.987, 20.718], [1.192, 2.263, 20.899], [1.183, 10.234, 20.711], [6.386, 5.754, 19.056], [6.44, 10.275, 22.667], [2.843, 3.672, 18.951], [4.693, 10.236, 20.712], [9.942, 5.021, 22.675], [1.238, 10.106, 18.599], [2.938, 2.575, 22.724], [9.93, 6.24, 19.014], [8.182, 0.869, 16.871], [4.683, 4.985, 20.718], [4.687, 3.728, 22.299], [8.234, 6.359, 17.001], [6.438, 5.022, 22.669], [2.988, 7.436, 17.221], [6.692, 7.784, 16.452], [9.943, 7.538, 17.285], [7.728, 3.406, 17.528], [8.186, 7.512, 20.907], [9.94, 1.144, 21.191], [6.438, 2.581, 22.72], [1.188, 8.978, 22.296], [6.438, 1.146, 21.192], [2.94, 7.829, 22.727], [9.937, 10.273, 22.666], [8.189, 2.263, 20.904], [1.285, 3.539, 16.987], [9.939, 3.754, 18.694], [1.19, 3.727, 22.297], [1.188, 4.983, 20.716], [8.239, 10.17, 15.088], [3.287, 2.212, 10.666], [6.93, 7.285, 13.317], [3.119, 6.578, 15.082], [1.035, 5.695, 14.895], [3.157, 1.982, 15.458], [7.209, 4.215, 11.158], [3.861, 4.206, 12.186], [1.164, 1.046, 17.213], [10.333, 6.766, 10.493], [4.044, 6.047, 10.979], [2.441, 0.809, 13.911], [5.903, 2.091, 15.159], [1.562, 3.745, 11.996], [7.466, 1.089, 11.826], [10.26, 10.42, 14.996]]}, "run_times": ["melt and quench of 2 cells with the learned potential PET-MAD, 64 runs (160 atoms): 2,110 to 10,808 s each on 4 vCPUs (AMD EPYC, Intel Xeon).", "r²SCAN relaxation, 128 runs (160 atoms): 82 to 822 s each on 16 vCPUs (AMD EPYC, Intel Xeon).", "HSE06 single point, 4 runs (160 atoms): 378 to 899 s each on 16 vCPUs (AMD EPYC, Intel Xeon)."]}